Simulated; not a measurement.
{"formula": "BaSr3Ge2", "space_group": "Pmc2_1", "property": "orbital make-up of the electronic states", "method": {"name": "r²SCAN, with Löwdin's projections of the states", "program": "our DFT code", "known_error": "In our tests on 61 crystals, our DFT code and VASP agreed within 0.05 eV on a centre and 1 point on a share nine times in ten, but another choice of orbitals often changes a share by 10 to 60% of itself, and typically moves a centre by 0.1 eV, or by 0.3 for an early metal's d and 0.7 for a metal's p."}, "notes": ["Our DFT code projects the states on free atoms' orbitals, made orthogonal by Löwdin's method, and our own script averages over energy, so counts and shares are approximate.", "A shell's centre is the mean energy of the middle 80% of its filled states, over all its element's atoms, and its marks are the means around their 10% and 90% points. Its count includes its share of the bonds, so a formally empty shell has one too.", "Energies are from the valence-band top, and states are counted down to −17 eV. A shell may have gaps between its marks, so its centre is a mean and needn't be a level. Weight in a distant band can pull a mark far out, and the centre too.", "The shares of the highest filled and the lowest empty state are means over any states that are degenerate with them. Those within 0.3 eV can differ, since a flatter band nearby can outweigh that state.", "The rest of the states lies in shells that aren't named, such as most elements' outer s, or in no orbital, as between the atoms. Most metals' empty p shells aren't projected on, so their neighbours' counts and shares take in part of that weight.", "The empty d shells of Ba and Sr are projected on for the shares, and not for the counts.", "The d shells of Ba and Sr are wide enough to take in part of the neighbours' states, so their weight in the filled states can be too high.", "These states are calculated without spin–orbit coupling, which would split Ba 5p."], "caution": "The crystal's structure or ground state is in some doubt; see the notes after the results.", "structure": {"cell": {"a": 5.222, "b": 9.624, "c": 8.385}, "sites": [["Ba", "2a", 0, 0.076, 0], ["Sr", "2a", 0, 0.3323, 0.3714], ["Sr", "2b", 0.5, 0.1735, 0.6665], ["Sr", "2b", 0.5, 0.4254, 0.0426], ["Ge", "2a", 0, 0.3538, 0.7575], ["Ge", "2b", 0.5, 0.1523, 0.2777]], "relaxed_in": "r²SCAN", "starting_structure": "a calculated one from the Alexandria database"}, "values": {"filled_shells": {"Ba 5p": {"electrons_per_atom": 6.0, "centre_eV": -13.96, "lower_mark_eV": -14.1, "upper_mark_eV": -13.8}, "Ge 4s": {"electrons_per_atom": 1.7, "centre_eV": -7.17, "lower_mark_eV": -7.4, "upper_mark_eV": -6.6}, "Ge 4p": {"electrons_per_atom": 4.4, "centre_eV": -0.92, "lower_mark_eV": -1.9, "upper_mark_eV": -0.4}}, "shares_within_0.3_eV_of_the_valence_band_top_percent": {"Ge 4p": 70, "Sr 4d": 18, "Ba 5d": 7, "the rest": 6}, "shares_within_0.3_eV_of_the_conduction_band_bottom_percent": {"Sr 4d": 47, "Ba 5d": 33, "Ge 4p": 8, "Ge 4s": 2, "the rest": 10}, "shares_of_the_highest_filled_state_percent": {"Ge 4p": 87, "Sr 4d": 6, "Ba 5d": 1, "the rest": 5}, "shares_of_the_lowest_empty_state_percent": {"Sr 4d": 48, "Ba 5d": 34, "Ge 4s": 3, "Ge 4p": 1, "the rest": 14}}, "ground_state": {"method": "r²SCAN", "program": "our DFT code", "energy_above_hull_meV_per_atom": 4, "magnetic_order": "none"}, "notes_on_the_results": {"notes": ["The highest energy at which Ba 5p holds most of the states is −13.79 eV, and the next band begins 6.05 eV above that.", "The remaining notes are on the crystal's structure and ground state.", "In r²SCAN, a gap as narrow as this crystal's is often half the real one, or less."]}, "run_times": {"this_property": ["Our DFT code, r²SCAN single point with density of states, 2 runs (12 atoms, 72 k-points, 462-point k-mesh for the density of states): 43 to 58 s each on 16 vCPUs (AMD EPYC).", "Of these, the runs added for the analysis of the shells (methods run: r²SCAN) used 11 vCPU-minutes.", "Of these, the runs added for the analysis of the band edges (methods run: r²SCAN) used 15 vCPU-minutes.", "A calculation may also rest on runs that weren't added for it."]}}